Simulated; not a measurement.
{"formula": "BaPdPtAl", "space_group": "R3m", "property": "orbital make-up of the electronic states", "method": {"name": "r²SCAN, with Löwdin's projections of the states", "program": "our DFT code", "known_error": "In our tests on 61 crystals, our DFT code and VASP agreed within 0.05 eV on a centre and 1 point on a share nine times in ten, but another choice of orbitals often changes a share by 10 to 60% of itself, and typically moves a centre by 0.1 eV, or by 0.3 for an early metal's d and 0.7 for a metal's p."}, "notes": ["Our DFT code projects the states on free atoms' orbitals, made orthogonal by Löwdin's method, and our own script averages over energy, so counts and shares are approximate.", "A shell's centre is the mean energy of the middle 80% of its filled states, over all its element's atoms, and its marks are the means around their 10% and 90% points. Its count includes its share of the bonds, so a formally empty shell has one too.", "Energies are from the Fermi level, and states are counted down to −12 eV, or −17 for Ba 5p and Al 3p. A shell may have gaps between its marks, so its centre is a mean and needn't be a level. Weight in a distant band can pull a mark far out, and the centre too.", "Densities of states are of both spins, and are converged to about 5%, except beside narrow peaks and in dips. Those at the Fermi level are averaged over about 0.1 eV, so beside a steep edge they take in its tail.", "The rest of the states lies in shells that aren't named, such as most elements' outer s, or in no orbital, as between the atoms. Most metals' empty p shells aren't projected on, so their neighbours' counts and shares take in part of that weight.", "The empty d shell of Ba is projected on for the shares, and not for the counts.", "The d shell of Ba is wide enough to take in part of the neighbours' states, so its weight at the Fermi level can be too high.", "These states are calculated without spin–orbit coupling, which would split Ba 5p and Pt 5d."], "values": {"filled_shells": {"Ba 5p": {"electrons_per_atom": 6.0, "centre_eV": -13.6, "lower_mark_eV": -13.8, "upper_mark_eV": -13.2}, "Pd 4d": {"electrons_per_atom": 9.5, "centre_eV": -3.02, "lower_mark_eV": -4.8, "upper_mark_eV": -1.8}, "Pt 5d": {"electrons_per_atom": 9.2, "centre_eV": -3.2, "lower_mark_eV": -4.8, "upper_mark_eV": -1.8}, "Al 3p": {"electrons_per_atom": 2.2, "centre_eV": -3.15, "lower_mark_eV": -6.0, "upper_mark_eV": -0.5}}, "states_at_the_fermi_level_per_eV_per_atom": 0.39, "mean_states_per_eV_per_atom_in_ranges_from_the_fermi_level": {"−1.5 to 0 eV": 0.38, "−0.3 to 0 eV": 0.43, "0 to 0.3 eV": 0.39, "0 to 1.5 eV": 0.49}, "shares_at_the_fermi_level_percent": {"Al 3p": 27, "Ba 5d": 25, "Pt 5d": 11, "Pd 4d": 9, "the rest": 27}, "states_at_the_fermi_level_per_eV_per_atom_of_its_element": {"Ba 5d": 0.39, "Pd 4d": 0.15, "Pt 5d": 0.16, "Al 3p": 0.42}}, "structure": {"cell": {"a": 4.36, "c": 17.188}, "sites": [["Ba", "3a", 0, 0, 0], ["Pd", "3a", 0, 0, 0.1989], ["Pt", "3a", 0, 0, 0.8001], ["Al", "3a", 0, 0, 0.4943]], "relaxed_in": "r²SCAN", "starting_structure": "a calculated one from the Alexandria database"}, "ground_state": {"method": "r²SCAN", "program": "our DFT code", "energy_above_hull_meV_per_atom": 36, "magnetic_order": "none"}, "notes_on_the_results": {"notes": ["Within 1.5 eV of the Fermi level the density of states, per eV and atom and averaged over about 0.1 eV, is highest (0.90) at the upper end of that range. Within 1.5 eV of the Fermi level it is lowest (0.29) at −0.40 eV."]}, "run_times": {"this_property": ["Our DFT code, r²SCAN single point with density of states, 2 runs (4 atoms, 10×10×10 k-mesh, 18×18×18 k-mesh for the density of states): 18 to 21 s each on 16 vCPUs (AMD EPYC).", "Of these, the runs added for the analysis of the shells (methods run: r²SCAN) used 4.8 vCPU-minutes.", "Of these, the runs added for the analysis of the Fermi level (methods run: r²SCAN) used 5.6 vCPU-minutes.", "A calculation may also rest on runs that weren't added for it."]}}